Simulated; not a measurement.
{"material": "BaZrO₃/PbSnO₃ on BaSnO₃(001)", "family": "junctions of perovskite oxides", "design": {"substrate": "BaSnO3", "face": "001", "first": "BaZrO3", "second": "PbSnO3"}, "junction": "BaZrO₃/PbSnO₃ on BaSnO₃(001)", "structure": "perovskite", "substrate": "BaSnO₃", "face": "(001)", "method": {"program": "dft", "version": "0.2.0 for most permittivities and relaxations of superlattices", "settings": "PAW at 520 eV. Each layer is relaxed in r²SCAN as a strained bulk crystal. Its band edges are those of a dielectric-dependent hybrid, which is PBE0 with its share of exact exchange set once to the inverse of the layer's electronic permittivity in r²SCAN. r²SCAN adds the shifts from a finer k-mesh and from spin–orbit coupling. The potentials at the atoms of an r²SCAN superlattice line up the two layers, whose middles are held while the interfaces relax, and the barriers are the mean of its two interfaces'."}, "check_against_measurements": {"summary": "The barrier for holes was compared with five measured junctions (Schafranek et al., 2011; Treske et al., 2015; Baniecki et al., 2017; Kim et al., 2019; Hoffmann et al., 2026), which are too few for a verdict. Two of the five are photoemission values that their authors think 0.3 and 0.4 eV too small, and two more junctions were left out since laboratories disagree. Its mean error was 0.58 eV in a value, more than the measured values' mean size of 0.34 eV, and 0.43 eV in a change between two junctions, which beats predicting no change (0.73 eV) only through one of the five. Two barriers calculated as 1.1 eV were measured as 0.16 and 0.30 eV, and one calculated as −0.54 eV as 0.15 eV. HSE06, which hadn't been chosen beforehand, did better on the same five, with 0.37 eV in a value and 0.16 eV in a change. The barrier for electrons did worse than predicting no change, with a mean error of 1.2 eV on six junctions, whose values were derived from valence offsets and gaps, or from tunnelling fits that their authors call underestimates (Kim et al., 2017 and 2019; Cho et al., 2021). Alloys and the gaps are unchecked.", "properties": {"barrier for holes": {"bar": "missed, with too few cases, an error in a change of 0.43 eV, against a bar of 0.35 and 0.73 for predicting no change, and an error in a value of 0.58 eV, against a bar of 0.17", "least_change_taken_as_resolved": "0.75 eV"}}, "failed": {"barrier for electrons": "an error in a change of 0.83 eV, against a bar of 0.13 and 0.27 for predicting no change"}}, "warnings": "An alloy is one small ordered cell, the interfaces are undoped, and the atoms don't vibrate. Whether a layer could be grown, or would relax its strain, separate or take another structure, is untested. Each bulk layer keeps a centre of inversion, so a ferroelectric is calculated unpolarised. The superlattice's free planes can polarise. In five junctions with a titanate, barring their moves in the plane changed the r²SCAN line-up by up to 0.05 eV. Relaxed in the DFT code's r²SCAN, eleven alloys' lattice constants lay from 0.1% below to 0.8% above the interpolated ones, so an alloy's strains can be out by that much. Two B cations in equal amounts are in rock-salt order, whose gap may be far from a random alloy's. The layers share an AO plane at one interface and a BO₂ plane at the other, and the barriers are the mean of the two. Those planes leave no charge even where the cations' valences differ, so any electron gas is left out.", "definitions": "The barrier for electrons is the second layer's conduction edge less the first's, and that for holes is the first's valence edge less the second's. Of the four methods, the last is the result, and the only one that the check against measurements speaks of. The substrate only sets the lattice in the plane. Strain is positive under tension, against a lattice that in an alloy is interpolated linearly between calculated ones.", "barriers_from_the_first_layer_into_the_second_eV": {"r²SCAN": {"electrons": -1.28, "holes": -0.371}, "HSE06": {"electrons": -1.402, "holes": -0.543}, "dielectric-dependent hybrid": {"electrons": -1.537, "holes": -0.754}, "that hybrid with spin–orbit coupling": {"electrons": -1.537, "holes": -0.738}}, "calculated_alignment": "straddling (type I)", "layers": [{"material": "BaZrO₃", "is_an_ordered_model_of_an_alloy": false, "strains_along_the_cell_vectors_in_the_plane_percent": [-1.77, -1.77], "principal_strains_in_the_plane_percent": [-1.77, -1.77], "strain_along_the_growth_percent": 1.16, "mean_bonds_A": {"Zr–O": 2.094}, "mean_B_O_B_angles_degrees": {"in the plane": 167.8, "across the plane": 179.9}, "electronic_permittivity_r2scan": 4.5, "share_of_exact_exchange": 0.222, "orbitals_of_the_edges_r2scan": {"valence": {"O 2p": 0.99}, "conduction": {"O 2p": 0.009, "Zr 4d": 0.991}}, "gap_eV": {"r²SCAN": 3.818, "HSE06": 4.793, "dielectric-dependent hybrid": 5.29, "that hybrid with spin–orbit coupling": 5.264}, "structure_before_relaxing_A": {"symbols": ["O", "O", "O", "O", "O", "O", "O", "O", "O", "O", "O", "O", "Zr", "Zr", "Zr", "Zr", "Ba", "Ba", "Ba", "Ba"], "cell": [[5.842, 0.0, 0.0], [0.0, 5.842, 0.0], [0.0, 0.0, 8.50037]], "positions": [[1.31445, 1.60655, -0.212518], [4.23545, 1.31445, 0.212518], [1.60655, 4.52755, -0.212518], [4.52755, 4.23545, 0.212518], [0.292089, 0.0, 2.125092], [2.628911, 2.921, 2.125092], [1.60655, 1.31445, 4.462703], [4.52755, 1.60655, 4.037667], [1.31445, 4.23545, 4.462703], [4.23545, 4.52755, 4.037667], [-0.292089, 0.0, 6.375277], [3.213089, 2.921, 6.375277], [0.0, 0.0, 0.0], [2.921, 2.921, 0.0], [0.0, 0.0, 4.250185], [2.921, 2.921, 4.250185], [2.921, 0.0, 2.125092], [0.0, 2.921, 2.125092], [2.921, 0.0, 6.375277], [0.0, 2.921, 6.375277]]}, "structure_after_relaxing_A": {"symbols": ["O", "O", "O", "O", "O", "O", "O", "O", "O", "O", "O", "O", "Zr", "Zr", "Zr", "Zr", "Ba", "Ba", "Ba", "Ba"], "cell": [[5.842, 0.0, 0.0], [0.0, 5.842, 0.0], [0.0, -0.000636, 8.507556]], "positions": [[1.304747, 1.615601, 8.508564], [4.225747, 1.304763, -0.001008], [1.616253, 4.536601, 8.508564], [4.537253, 4.225763, -0.001008], [-0.001619, -0.000159, 2.126889], [2.922619, 2.920841, 2.126889], [1.616253, 1.304445, 4.25277], [4.537253, 1.615919, 4.254786], [1.304747, 4.225445, 4.25277], [4.225747, 4.536919, 4.254786], [5.843619, -0.000477, 6.380667], [2.919381, 2.920523, 6.380667], [-0.0, 0.0, -0.0], [2.921, 2.921, 0.0], [0.0, -0.000318, 4.253778], [2.921, 2.920682, 4.253778], [2.920461, -0.000159, 2.126889], [0.000539, 2.920841, 2.126889], [2.921539, -0.000477, 6.380667], [-0.000539, 2.920523, 6.380667]]}}, {"material": "PbSnO₃", "is_an_ordered_model_of_an_alloy": false, "strains_along_the_cell_vectors_in_the_plane_percent": [1.44, 1.44], "principal_strains_in_the_plane_percent": [1.44, 1.44], "strain_along_the_growth_percent": -1.57, "mean_bonds_A": {"Sn–O": 2.076}, "mean_B_O_B_angles_degrees": {"in the plane": 161.4, "across the plane": 157.5}, "electronic_permittivity_r2scan": 5.59, "share_of_exact_exchange": 0.179, "orbitals_of_the_edges_r2scan": {"valence": {"O 2p": 0.751, "Pb 6s": 0.243}, "conduction": {"O 2s": 0.12, "O 2p": 0.287, "Sn 5s": 0.547, "Pb 6s": 0.044}}, "gap_eV": {"r²SCAN": 2.167, "HSE06": 2.848, "dielectric-dependent hybrid": 2.999, "that hybrid with spin–orbit coupling": 2.989}, "structure_before_relaxing_A": {"symbols": ["O", "O", "O", "O", "O", "O", "O", "O", "O", "O", "O", "O", "Sn", "Sn", "Sn", "Sn", "Pb", "Pb", "Pb", "Pb"], "cell": [[5.842, 0.0, 0.0], [0.0, 5.842, 0.0], [0.0, 0.0, 8.074378]], "positions": [[1.31445, 1.60655, -0.201871], [4.23545, 1.31445, 0.201871], [1.60655, 4.52755, -0.201871], [4.52755, 4.23545, 0.201871], [0.292084, 0.0, 2.018595], [2.628916, 2.921, 2.018595], [1.31445, 1.60655, 4.23906], [4.23545, 1.31445, 3.835318], [1.60655, 4.52755, 4.23906], [4.52755, 4.23545, 3.835318], [-0.292084, 0.0, 6.055784], [3.213084, 2.921, 6.055784], [0.0, 0.0, 0.0], [2.921, 2.921, 0.0], [0.0, 0.0, 4.037189], [2.921, 2.921, 4.037189], [2.921, 0.0, 2.018595], [0.0, 2.921, 2.018595], [2.921, 0.0, 6.055784], [0.0, 2.921, 6.055784]]}, "structure_after_relaxing_A": {"symbols": ["O", "O", "O", "O", "O", "O", "O", "O", "O", "O", "O", "O", "Sn", "Sn", "Sn", "Sn", "Pb", "Pb", "Pb", "Pb"], "cell": [[5.842, 0.0, 0.0], [0.0, 5.842, 0.0], [0.0, 0.0, 8.015832]], "positions": [[1.460567, 1.460463, 7.6785], [4.381567, 1.460537, 0.337332], [1.460433, 4.381463, 7.6785], [4.381433, 4.381537, 0.337332], [0.398995, -0.000674, 2.003958], [2.522005, 2.920326, 2.003958], [1.460567, 1.460463, 4.345248], [4.381567, 1.460537, 3.670584], [1.460433, 4.381463, 4.345248], [4.381433, 4.381537, 3.670584], [5.443005, 0.000674, 6.011874], [3.319995, 2.921674, 6.011874], [0.0, -0.0, -0.0], [2.921, 2.921, -0.0], [0.0, -0.0, 4.007916], [2.921, 2.921, 4.007916], [3.019943, 0.00076, 2.003958], [-0.098943, 2.92176, 2.003958], [2.822057, -0.00076, 6.011874], [0.098943, 2.92024, 6.011874]]}}], "superlattice": {"thicknesses_A": {"BaZrO₃": 23.4, "PbSnO₃": 26.1}, "atoms_held": [1, 3, 6, 8, 11, 14, 17, 20, 23, 26, 29, 31, 34, 36, 39, 42, 45, 48, 51, 53, 56, 59, 63, 66, 70, 73, 76, 79, 82, 85, 89, 92, 95, 98, 102, 105, 108, 111, 115, 118], "structure_before_relaxing_A": {"symbols": ["O", "O", "O", "O", "O", "O", "O", "O", "O", "O", "O", "O", "O", "O", "O", "O", "O", "O", "O", "O", "O", "O", "O", "O", "O", "O", "O", "O", "O", "O", "O", "O", "O", "Zr", "Zr", "Zr", "Zr", "Zr", "Zr", "Zr", "Zr", "Zr", "Zr", "Zr", "Ba", "Ba", "Ba", "Ba", "Ba", "Ba", "Ba", "Ba", "Ba", "Ba", "Ba", "O", "O", "O", "O", "O", "O", "O", "O", "O", "O", "O", "O", "O", "O", "O", "O", "O", "O", "O", "O", "O", "O", "O", "O", "O", "O", "O", "O", "O", "O", "O", "O", "O", "O", "O", "O", "O", "O", "O", "Sn", "Sn", "Sn", "Sn", "Sn", "Sn", "Sn", "Sn", "Sn", "Sn", "Sn", "Sn", "Sn", "Pb", "Pb", "Pb", "Pb", "Pb", "Pb", "Pb", "Pb", "Pb", "Pb", "Pb", "Pb", "Pb"], "cell": [[5.842, 0.0, 0.0], [0.0, 5.842, 0.0], [0.0, -0.001749, 49.447233]], "positions": [[1.304747, 1.616237, 0.001008], [1.304747, 1.615601, 8.508564], [1.304747, 1.614965, 17.01612], [4.225747, 1.304127, 8.506548], [4.225747, 1.303491, 17.014104], [1.616253, 4.537237, 0.001008], [1.616253, 4.536601, 8.508564], [1.616253, 4.535965, 17.01612], [4.537253, 4.225127, 8.506548], [4.537253, 4.224491, 17.014104], [5.840381, 5.841841, 2.126889], [5.840381, 5.841205, 10.634445], [5.840381, 5.840569, 19.142001], [2.922619, 2.920841, 2.126889], [2.922619, 2.920205, 10.634445], [2.922619, 2.919569, 19.142001], [1.616253, 1.304445, 4.25277], [1.616253, 1.303809, 12.760326], [1.616253, 1.303173, 21.267882], [4.537253, 1.615919, 4.254786], [4.537253, 1.615283, 12.762342], [4.537253, 1.614647, 21.269898], [1.304747, 4.225445, 4.25277], [1.304747, 4.224809, 12.760326], [1.304747, 4.224173, 21.267882], [4.225747, 4.536919, 4.254786], [4.225747, 4.536283, 12.762342], [4.225747, 4.535647, 21.269898], [0.001619, 5.841523, 6.380667], [0.001619, 5.840887, 14.888223], [2.919381, 2.920523, 6.380667], [2.919381, 2.919887, 14.888223], [2.919381, 2.919251, 23.395779], [-0.0, -0.0, -0.0], [-0.0, 5.841364, 8.507556], [-0.0, 5.840728, 17.015112], [2.921, 2.920364, 8.507556], [2.921, 2.919728, 17.015112], [-0.0, 5.841682, 4.253778], [-0.0, 5.841046, 12.761334], [-0.0, 5.84041, 21.26889], [2.921, 2.920682, 4.253778], [2.921, 2.920046, 12.761334], [2.921, 2.91941, 21.26889], [2.920461, 5.841841, 2.126889], [2.920461, 5.841205, 10.634445], [2.920461, 5.840569, 19.142001], [0.000539, 2.920841, 2.126889], [0.000539, 2.920205, 10.634445], [0.000539, 2.919569, 19.142001], [2.921539, 5.841523, 6.380667], [2.921539, 5.840887, 14.888223], [5.841461, 2.920523, 6.380667], [5.841461, 2.919887, 14.888223], [5.841461, 2.919251, 23.395779], [1.460567, 1.458714, 25.062405], [1.460567, 1.458714, 33.078237], [1.460567, 1.458714, 41.094069], [4.381567, 1.458788, 25.737069], [4.381567, 1.458788, 33.752901], [4.381567, 1.458788, 41.768733], [4.381567, 1.460537, 0.337332], [1.460433, 4.379714, 25.062405], [1.460433, 4.379714, 33.078237], [1.460433, 4.379714, 41.094069], [4.381433, 4.379788, 25.737069], [4.381433, 4.379788, 33.752901], [4.381433, 4.379788, 41.768733], [4.381433, 4.381537, 0.337332], [0.398995, 5.839577, 27.403695], [0.398995, 5.839577, 35.419527], [0.398995, 5.839577, 43.435359], [2.522005, 2.918577, 27.403695], [2.522005, 2.918577, 35.419527], [2.522005, 2.918577, 43.435359], [1.460567, 1.458714, 29.744985], [1.460567, 1.458714, 37.760817], [1.460567, 1.458714, 45.776649], [4.381567, 1.458788, 29.070321], [4.381567, 1.458788, 37.086153], [4.381567, 1.458788, 45.101985], [1.460433, 4.379714, 29.744985], [1.460433, 4.379714, 37.760817], [1.460433, 4.379714, 45.776649], [4.381433, 4.379788, 29.070321], [4.381433, 4.379788, 37.086153], [4.381433, 4.379788, 45.101985], [5.443005, 5.840925, 23.395779], [5.443005, -0.001075, 31.411611], [5.443005, -0.001075, 39.427443], [5.443005, -0.001075, 47.443275], [3.319995, 2.919925, 31.411611], [3.319995, 2.919925, 39.427443], [3.319995, 2.919925, 47.443275], [-0.0, 5.840251, 25.399737], [-0.0, 5.840251, 33.415569], [-0.0, 5.840251, 41.431401], [2.921, 2.919251, 25.399737], [2.921, 2.919251, 33.415569], [2.921, 2.919251, 41.431401], [2.921, 2.921, 0.0], [-0.0, 5.840251, 29.407653], [-0.0, 5.840251, 37.423485], [-0.0, 5.840251, 45.439317], [2.921, 2.919251, 29.407653], [2.921, 2.919251, 37.423485], [2.921, 2.919251, 45.439317], [3.019943, 5.841011, 27.403695], [3.019943, -0.000989, 35.419527], [3.019943, -0.000989, 43.435359], [5.743057, 2.920011, 27.403695], [5.743057, 2.920011, 35.419527], [5.743057, 2.920011, 43.435359], [2.822057, 5.839491, 23.395779], [2.822057, 5.839491, 31.411611], [2.822057, 5.839491, 39.427443], [2.822057, 5.839491, 47.443275], [0.098943, 2.918491, 31.411611], [0.098943, 2.918491, 39.427443], [0.098943, 2.918491, 47.443275]]}, "structure_after_relaxing_A": {"symbols": ["O", "O", "O", "O", "O", "O", "O", "O", "O", "O", "O", "O", "O", "O", "O", "O", "O", "O", "O", "O", "O", "O", "O", "O", "O", "O", "O", "O", "O", "O", "O", "O", "O", "Zr", "Zr", "Zr", "Zr", "Zr", "Zr", "Zr", "Zr", "Zr", "Zr", "Zr", "Ba", "Ba", "Ba", "Ba", "Ba", "Ba", "Ba", "Ba", "Ba", "Ba", "Ba", "O", "O", "O", "O", "O", "O", "O", "O", "O", "O", "O", "O", "O", "O", "O", "O", "O", "O", "O", "O", "O", "O", "O", "O", "O", "O", "O", "O", "O", "O", "O", "O", "O", "O", "O", "O", "O", "O", "O", "Sn", "Sn", "Sn", "Sn", "Sn", "Sn", "Sn", "Sn", "Sn", "Sn", "Sn", "Sn", "Sn", "Pb", "Pb", "Pb", "Pb", "Pb", "Pb", "Pb", "Pb", "Pb", "Pb", "Pb", "Pb", "Pb"], "cell": [[5.842, 0.0, 0.0], [0.0, 5.842, 0.0], [0.0, -0.001749, 49.447233]], "positions": [[1.382177, 1.58928, -0.066957], [1.304747, 1.615601, 8.508564], [1.311615, 1.610796, 16.967533], [4.225747, 1.304127, 8.506548], [4.240789, 1.321991, 17.029678], [1.580907, 4.487277, -0.061757], [1.616253, 4.536601, 8.508564], [1.608568, 4.530312, 16.985256], [4.537253, 4.225127, 8.506548], [4.51869, 4.245028, 17.043831], [5.96747, 5.851408, 2.154441], [5.840381, 5.841205, 10.634445], [5.933616, 5.857522, 19.131731], [2.795063, 2.924282, 2.150287], [2.922619, 2.920205, 10.634445], [2.833815, 2.887097, 19.131005], [1.593356, 1.327073, 4.327269], [1.616253, 1.303809, 12.760326], [1.626238, 1.288497, 21.386086], [4.50801, 1.586162, 4.221866], [4.537253, 1.615283, 12.762342], [4.529585, 1.587827, 21.112308], [1.326662, 4.247996, 4.326486], [1.304747, 4.224809, 12.760326], [1.319456, 4.216893, 21.277999], [4.254598, 4.508491, 4.219157], [4.225747, 4.536283, 12.762342], [4.285549, 4.46855, 21.12063], [-0.029521, 5.844451, 6.391339], [0.001619, 5.840887, 14.888223], [2.950891, 2.92451, 6.3849], [2.919381, 2.919887, 14.888223], [3.113406, 2.771231, 23.352896], [-0.029164, -0.018299, 0.063974], [0.0, 5.841364, 8.507556], [0.007916, 5.845248, 17.010854], [2.921, 2.920364, 8.507556], [2.912812, 2.920332, 17.00489], [0.008169, 5.840492, 4.27543], [0.0, 5.841046, 12.761334], [-0.017245, 5.837769, 21.248734], [2.912251, 2.920667, 4.265462], [2.921, 2.920046, 12.761334], [2.934022, 2.939923, 21.230791], [2.921009, 5.844923, 2.150385], [2.920461, 5.841205, 10.634445], [2.921547, 5.85153, 19.139476], [-0.002857, 2.913133, 2.153971], [0.000539, 2.920205, 10.634445], [-0.005355, 2.929142, 19.114808], [2.923935, 5.836771, 6.386416], [2.921539, 5.840887, 14.888223], [5.838935, 2.915218, 6.386867], [5.841461, 2.919887, 14.888223], [5.845023, 2.932001, 23.323401], [1.496487, 1.422553, 25.143826], [1.460567, 1.458714, 33.078237], [1.468223, 1.465459, 41.10488], [4.315084, 1.357177, 25.578417], [4.381567, 1.458788, 33.752901], [4.439263, 1.53392, 41.742909], [4.340893, 1.447892, 0.222323], [1.513174, 4.4043, 25.148394], [1.460433, 4.379714, 33.078237], [1.455054, 4.387886, 41.107283], [4.507546, 4.246357, 25.591711], [4.381433, 4.379788, 33.752901], [4.328438, 4.452428, 41.743223], [4.422059, 4.343071, 0.234597], [0.330226, 5.669678, 27.399522], [0.398995, 5.839577, 35.419527], [0.355608, 6.007618, 43.429389], [2.614488, 2.738894, 27.396829], [2.522005, 2.918577, 35.419527], [2.571143, 3.091416, 43.432699], [1.476409, 1.427257, 29.693574], [1.460567, 1.458714, 37.760817], [1.409023, 1.541571, 45.719608], [4.316711, 1.376445, 29.113028], [4.381567, 1.458788, 37.086153], [4.440357, 1.549766, 45.189311], [1.450852, 4.346818, 29.694007], [1.460433, 4.379714, 37.760817], [1.525268, 4.463078, 45.717401], [4.463509, 4.285184, 29.115613], [4.381433, 4.379788, 37.086153], [4.331231, 4.460367, 45.180367], [5.654877, 5.844979, 23.350147], [5.46613, -0.131335, 31.411149], [5.443005, -0.001075, 39.427443], [5.589477, 0.14872, 47.43308], [3.29979, 2.788336, 31.413056], [3.319995, 2.919925, 39.427443], [3.218197, 3.109953, 47.461855], [0.0189, 5.836824, 25.376871], [0.0, 5.840251, 33.415569], [-0.008422, 5.836533, 41.422034], [2.917721, 2.958516, 25.381322], [2.921, 2.919251, 33.415569], [2.929701, 2.913358, 41.424023], [2.939031, 2.913781, 0.073839], [-0.011887, 5.865423, 29.408314], [0.0, 5.840251, 37.423485], [0.013321, 5.822231, 45.431562], [2.936512, 2.942489, 29.411067], [2.921, 2.919251, 37.423485], [2.911314, 2.898254, 45.445704], [2.962884, 6.08189, 27.354682], [3.019943, -0.000989, 35.419527], [2.994264, -0.205906, 43.451839], [5.783825, 3.140004, 27.406086], [5.743057, 2.920011, 35.419527], [5.764201, 2.729017, 43.451693], [2.838009, 6.078598, 23.380342], [2.827353, 6.002923, 31.396922], [2.822057, 5.839491, 39.427443], [2.871114, 5.571241, 47.463753], [0.094067, 3.08106, 31.397427], [0.098943, 2.918491, 39.427443], [0.0376, 2.657394, 47.47203]]}}, "run_times": ["r²SCAN relaxation of a strained layer in the DFT code, 4 runs (20 atoms): 49 to 184 s each on 16 vCPUs (AMD EPYC, Intel Xeon).", "r²SCAN bands and permittivity of a strained layer in the DFT code, 2 runs (20 atoms): 111 to 230 s each on 16 vCPUs (AMD EPYC, Intel Xeon).", "r²SCAN, HSE06, dielectric-dependent hybrid and spin–orbit levels of a strained layer in the DFT code, 2 runs (20 atoms): 106 to 224 s each on 16 vCPUs (AMD EPYC).", "r²SCAN relaxation of the superlattice (120 atoms): 282 s on 16 vCPUs (AMD EPYC)."]}